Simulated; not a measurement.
{"formula": "Sc6GeAs2Te3", "space_group": "C2/m", "property": "relaxed structure and formation energy", "method": {"name": "r²SCAN", "program": "dft", "known_error": "On compounds other than oxides and halides in our tests, it missed measured formation enthalpies by 0.06 eV per atom and volumes by 1.6% on average. Its competing phases and elements may have used any of our builds. Put on one zero, their energies agreed within 0.13 meV per atom in nine of ten, but about one magnetic run in fifty ended in another state."}, "notes": ["A learned potential took the relaxation's first steps, and DFT finished it. No distortion of lower symmetry was looked for, except any that an order of spins or orbitals brings, so the crystal may be unstable against one.", "The values with spin–orbit coupling rest on a further run, with no atom moved. All the others leave it out.", "The hull is built from a list of measured and predicted phases of these elements, in the same method. Most of those were relaxed by a learned potential and then loosely by DFT, which in a few left the potential's cell as it was.", "In our tests the cohesive energies of 22 transition metals missed by 0.4 eV per atom on average, and a compound carries its elements' errors in proportion.", "The states at the Fermi level are averaged over about 0.1 eV.", "A label such as Sc1 counts that element's sites, in the structure's order.", "The formation energy is relative to hcp Sc (ferromagnetic in r²SCAN, unlike the real metal; the moments lower that metal by about 40 meV per Sc atom), diamond Ge, black As (not its usual form) and trigonal Te.", "Our list of phases has no other structure of this formula, so none was compared."], "structure": {"cell": {"a": 17.637, "b": 3.993, "c": 8.114, "beta": 104.54}, "sites": [["Sc", "4i", 0.1576, 0, 0.1008], ["Sc", "4i", 0.1743, 0, 0.5646], ["Sc", "4i", 0.4936, 0, 0.7707], ["Ge", "2a", 0, 0, 0], ["As", "4i", 0.3332, 0, 0.666], ["Te", "2c", 0, 0, 0.5], ["Te", "4i", 0.3323, 0, 0.167]], "relaxed_in": "r²SCAN", "before_relaxation": {"source": "a calculated one from the Alexandria database", "space_group": "C2/m", "cell": {"a": 17.68, "b": 3.997, "c": 8.135, "beta": 104.65}, "sites": [["Sc", "4i", 0.1579, 0, 0.101], ["Sc", "4i", 0.1744, 0, 0.5644], ["Sc", "4i", 0.4935, 0, 0.7702], ["Ge", "2a", 0, 0, 0], ["As", "4i", 0.3333, 0, 0.6662], ["Te", "2c", 0, 0, 0.5], ["Te", "4i", 0.3324, 0, 0.167]]}}, "values": {"formation_energy_eV_per_atom": -1.411, "energy_above_hull_meV_per_atom": 22, "cohesive_energy_eV_per_atom": 4.79, "band_gap_eV": 0.0, "states_at_fermi_level_per_eV_per_atom": 0.4, "unenhanced_sommerfeld_coefficient_mJ_per_K2_per_mol_of_atoms": 0.93, "density_g_per_cm3": 5.25, "volume_Å3_per_atom": 23.05, "magnetic_order": "none", "formation_energy_with_spin_orbit_eV_per_atom": -1.406, "band_gap_with_spin_orbit_eV": 0.0, "states_at_fermi_level_with_spin_orbit_per_eV_per_atom": 0.4, "dimensions_of_bonding": 3, "is_polar": false, "nearest_neighbours_Å": {"Sc–Ge": 2.69, "Sc–As": 2.71, "Sc–Te": 2.98}, "neighbours": {"Sc1": "1 Ge at 2.69 Å, 2 As at 2.73 Å, 3 Te at 2.99 Å and 3 Sc (2 at 3.69 and 1 at 3.70 Å)", "Sc2": "3 As (1 at 2.71 and 2 at 2.72 Å), 3 Te (2 at 2.98 and 1 at 2.99 Å) and 3 Sc (2 at 3.69 and 1 at 3.70 Å) [ScAs₃Te₃ octahedron, angles 84 to 95°]", "Sc3": "2 Ge at 2.71 Å, 1 As at 2.74 Å, 3 Te (1 at 2.98 and 2 at 2.99 Å) and 3 Sc (1 at 3.67 and 2 at 3.69 Å)", "Ge": "6 Sc (2 at 2.69 and 4 at 2.71 Å) [octahedron, angles 85 to 95°]", "As": "6 Sc at 2.71 to 2.74 Å", "Te1 and Te2": "6 Sc at 2.98 to 2.99 Å"}, "shortest_distances_of_other_pairs_Å": {"Ge–Ge": 3.99}, "lowest_mixture_of_other_formulas": [{"formula": "Sc2AsTe", "space_group": "P6_3/mmc", "share_of_atoms": 0.667, "formation_energy_eV_per_atom": -1.547, "structure_is_by_analogy": true}, {"formula": "Sc2GeTe", "space_group": "P6_3/mmc", "share_of_atoms": 0.333, "formation_energy_eV_per_atom": -1.204, "structure_is_by_analogy": true}], "energy_above_that_mixture_meV_per_atom": 22}, "notes_on_the_results": {"notes": ["Through its 2 As and 3 Te, Sc1 shares edges with 8 Sc, and corners with 9 Sc (Sc–As/Te–Sc 83 to 179°). Through its 3 As and 3 Te, Sc2 shares edges with 12 Sc, and corners with 6 Sc (Sc–As/Te–Sc 179 to 180°). Through its 1 As and 3 Te, Sc3 shares edges with 5 Sc, and corners with 10 Sc (Sc–As/Te–Sc 83 to 180°). That count leaves out Ge.", "No lower state came from starting with parallel spins."]}, "run_times": {"relaxation_and_ground_state": ["The learned potential PET-MAD, first guess at the structure, which DFT may not use (12 atoms): 10 s on 4 vCPUs (AMD EPYC).", "r²SCAN single point, 2 runs (12 atoms): 13 s (135 k-points, light settings) and 24 s (36 k-points, spin-polarised) on 4 vCPUs (AMD EPYC).", "r²SCAN single point, 3 runs (12 atoms): from 10 s (135 k-points, spin-polarised, light settings) to 15 s (405 k-points) on 16 vCPUs (AMD EPYC), summing to 35 s.", "r²SCAN relaxation (12 atoms, 135 k-points, 5 steps): 13 s on 16 vCPUs (AMD EPYC).", "r²SCAN single point with band energies (12 atoms, 160 k-points, bands at 239 k-points): 30 s on 16 vCPUs (AMD EPYC).", "r²SCAN single point with density of states (12 atoms, 80 k-points, 640-point k-mesh for the density of states): 17 s on 16 vCPUs (AMD EPYC).", "r²SCAN+SOC single point with density of states (12 atoms, 80 k-points, 640-point k-mesh for the density of states): 57 s on 16 vCPUs (AMD EPYC).", "Together these used 44 vCPU-minutes."]}}